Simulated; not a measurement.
{"material": "amorphous SiO₂/largely crystalline HfO₂ with an oxide layer of 50% Mg and 50% Sr, at 10.9×10¹⁴ cations/cm²", "family": "thinner and thicker dipole layers between amorphous silica and largely crystalline hafnia", "design": {"dopant": "Mg", "codopant": "Sr", "share": 50, "cations": 12}, "added_cations_1e14_per_cm2": {"Mg": 5.44, "Sr": 5.44}, "method": "Learned potentials made this structure. NEP89 quenched the two films, and PET-MAD relaxed them, and then, with every mass set to 25 u, melted the middle of the stack at 5000 K, held it at 3200 K for 4.5 ps, cooled it to 1400 K in 9 ps and then to 100 K, and relaxed it. r²SCAN at 500 eV (PAW, Γ point, dipole correction) then relaxed it for up to 12 steps, towards 0.12 eV/Å. Atoms tagged 0 stayed where the potentials put them, and those tagged 2 moved as one body. The undoped stacks' and crystalline oxides' values were calculated beforehand in the DFT code, with the same PAW files. A threshold shift is the vacuum step of a blank, which is the same stack with a layer of HfO₂, less this stack's. The blank's layer has as many cations as this one. What HSE06 adds to the blank is taken from a blank with eight. No cell was tested for whether bonds still join the silica to the hafnia.", "check_against_measurements": "At this dose the method failed its check. With La, Al and Y, mean shifts from the blank were 0.37 V off, where predicting no shift gives 0.29, though the three came out in the measured order. From the stack with no layer, which wasn't the check's zero, they were 0.20 V off. The measured values were interpolated or scaled from other doses, and the other elements and quantities are unchecked at this one. Measured with Mg alone, in other stacks: −0.2 V (Ritzenthaler et al., ICICDT 2015) and −0.5 V (Sato et al., VLSI Symposium 2008), both at unknown doses. Measured with Sr alone, in other stacks: the most negative of five caps of unknown dose (Kirsch et al., Applied Physics Letters, 2008), whose shifts were 0.25 to 0.6 V in size (Sivasubramani et al., VLSI Symposium 2007).", "limits": "There is no silicon channel, gate metal or fixed charge, and the layer was put at the interface by hand. The potentials have no explicit long-range electrostatics. PET-MAD's energies favour large dipoles more than r²SCAN's do, so it probably exaggerates differences between layers. The slab's free faces can set its gap. The melt's height is fixed by an assumed volume for each oxide, which the added thickness mostly repeats.", "note": "This is one small glass. Its step scatters from glass to glass by 0.6 to 1.2 V, depending on the layer, so only the mean of many is a prediction. A state's shares are as the DFT code divides it among the atoms, and another division would give other shares.", "zero_of_the_shifts": "The blank only adds HfO₂ to HfO₂, which should shift nothing, yet its vacuum step lies 0.41 ± 0.05 V from that of the stack with no layer, for an unknown cause. So the zero of these shifts is unsure by about that much, and those from the blank were mostly more negative than the measured ones.", "threshold_shift_of_all_cells_V": {"mean": -1.234, "standard_error": 0.091, "cells": 128, "mean_from_the_stack_with_no_layer": -0.824}, "r2SCAN": {"vacuum_step_hafnia_less_silica_eV": -1.394, "slab_gap_eV": 4.051, "highest_filled_state_shares": {"O": 0.94, "Si": 0.01, "Hf": 0.04, "Mg": 0.01, "Sr": 0.01}, "lowest_empty_state_shares": {"O": 0.4, "Si": 0.0, "Hf": 0.6, "Mg": 0.0, "Sr": 0.0}, "threshold_shift_V": 0.142, "largest_force_left_eV_per_angstrom": 0.098, "dopants": {"Mg": {"effective_coordination_number": 4.55, "oxygen_bond_angstrom": 2.075, "share_of_its_oxygens_on_Si": 0.71, "share_of_its_oxygens_on_Hf": 0.29}, "Sr": {"effective_coordination_number": 5.08, "oxygen_bond_angstrom": 2.524, "share_of_its_oxygens_on_Si": 0.62, "share_of_its_oxygens_on_Hf": 0.42}}, "Si_O_Si_bridges": 41, "oxygens_on_one_Si": 15, "O_O_bonds": 0}, "structure_from_the_learned_potentials": {"cell_angstrom": [10.5, 10.5, 29.0], "elements": "O O O O Si O O Si Si Si O O Si O O O O Si Si O O O O O Si Si O Si O O O O O Si Si Si O Si Si Si Si O O O O O O Si O O O O O O O O O O Si Si Si O O Si O O Si O O O Si O O O Hf O O Hf O O O Hf O O Hf O Hf Hf O O O O Hf Hf Hf O O O Hf Hf O O O O O O O Hf Hf Hf Hf O O Hf Hf O O O O Hf O O Hf Hf O Hf O Hf O O O Hf O O O O O O Hf O O O O O Mg O Mg O Mg Sr O O Mg O Sr Sr Mg Sr O Sr O O O Mg O Sr O O", "tags": "010010111110011101101110100110101000000001110010011010100001000001101110212112121222212221121112211222222211111112221111121121121212121222221211111111111111111111111111", "positions_angstrom": [[6.782, 2.084, 7.33], [9.546, 8.671, 10.178], [2.41, 1.189, 8.127], [6.141, 0.869, 5.09], [2.195, 10.081, 10.691], [6.708, 7.78, 6.359], [1.178, 9.406, 14.9], [9.38, 2.37, 10.935], [0.116, 4.386, 9.403], [2.158, 0.139, 15.157], [3.777, 3.118, 13.996], [4.824, 8.987, 5.211], [7.979, 6.825, 6.777], [5.558, 0.502, 12.717], [4.931, 5.701, 9.914], [0.603, 5.152, 10.746], [10.348, 5.186, 8.012], [2.488, 2.284, 9.332], [8.216, 7.867, 9.698], [9.706, 1.882, 7.733], [1.162, 3.173, 9.158], [7.332, 6.574, 13.03], [9.811, 7.633, 12.525], [5.014, 4.557, 7.527], [4.228, 10.086, 12.964], [10.426, 5.354, 6.397], [1.465, 5.712, 5.945], [0.628, 4.37, 12.292], [2.084, 9.307, 9.26], [2.702, 5.34, 8.223], [9.203, 3.604, 9.851], [10.083, 3.88, 5.84], [0.181, 2.744, 11.859], [9.359, 0.531, 8.567], [7.016, 2.098, 5.717], [4.957, 0.007, 5.819], [5.346, 5.989, 5.269], [6.513, 0.741, 8.187], [1.21, 9.049, 7.851], [5.143, 7.518, 5.878], [9.977, 2.309, 6.186], [6.941, 8.691, 10.256], [8.796, 10.043, 12.389], [2.369, 4.281, 12.229], [9.336, 6.486, 5.901], [7.905, 10.429, 8.206], [2.366, 1.23, 10.593], [2.366, 6.455, 7.096], [0.948, 1.643, 5.851], [4.482, 8.699, 13.709], [6.276, 1.166, 9.717], [7.331, 5.355, 6.966], [8.279, 6.45, 10.593], [8.602, 1.874, 5.377], [3.766, 3.314, 9.38], [1.222, 7.476, 7.641], [6.362, 3.542, 5.317], [3.753, 7.246, 6.742], [2.174, 0.802, 6.531], [8.712, 6.431, 12.211], [5.979, 4.816, 6.247], [10.334, 9.829, 8.126], [5.356, 10.391, 7.416], [4.13, 4.898, 8.844], [1.809, 9.721, 6.503], [0.913, 9.707, 11.647], [3.908, 4.302, 12.861], [3.577, 0.885, 5.711], [9.523, 0.977, 10.111], [3.097, 10.319, 16.459], [9.89, 9.079, 11.706], [8.545, 7.534, 8.097], [7.614, 5.506, 22.083], [5.918, 6.718, 20.233], [2.363, 6.625, 22.38], [2.348, 7.094, 20.13], [9.381, 4.098, 19.817], [9.365, 1.373, 22.381], [9.153, 9.318, 19.812], [7.612, 8.032, 21.891], [7.914, 1.769, 18.034], [4.113, 4.041, 23.48], [4.104, 2.785, 21.897], [5.863, 7.998, 23.843], [2.362, 1.376, 22.381], [7.162, 4.235, 18.454], [5.865, 6.624, 22.375], [4.112, 9.29, 23.478], [2.366, 5.191, 23.91], [0.534, 1.637, 18.102], [2.289, 4.172, 19.971], [0.61, 8.031, 21.894], [7.596, 8.029, 19.768], [2.315, 0.46, 18.271], [5.88, 5.778, 18.042], [5.866, 5.19, 23.903], [0.611, 2.782, 21.898], [8.458, 9.911, 17.005], [3.963, 2.902, 19.791], [5.864, 1.374, 22.38], [9.364, 2.746, 23.851], [2.36, 7.998, 23.849], [5.863, 10.438, 23.906], [2.364, 10.44, 23.907], [4.112, 0.259, 22.087], [7.612, 2.782, 21.895], [5.842, 2.024, 20.19], [9.391, 5.428, 18.29], [7.708, 2.796, 19.745], [0.624, 2.984, 19.692], [4.301, 8.14, 19.768], [2.631, 5.485, 16.492], [0.746, 9.606, 18.454], [0.613, 9.287, 23.478], [7.614, 9.286, 23.476], [9.364, 10.436, 23.908], [4.371, 4.504, 18.619], [3.836, 1.837, 18.118], [6.043, 9.182, 19.327], [9.436, 0.276, 18.417], [9.374, 6.805, 20.246], [7.614, 0.257, 22.089], [2.333, 5.616, 18.391], [7.506, 3.207, 16.198], [9.362, 7.995, 23.846], [0.458, 8.086, 19.747], [0.623, 3.898, 13.953], [7.615, 4.04, 23.476], [9.042, 2.213, 15.286], [9.362, 5.189, 23.905], [9.487, 5.024, 12.58], [0.614, 4.038, 23.482], [2.272, 1.612, 20.199], [5.862, 2.749, 23.848], [3.314, 9.738, 19.375], [0.614, 0.255, 22.088], [0.615, 5.504, 22.089], [2.362, 2.749, 23.853], [9.365, 6.623, 22.376], [4.105, 8.034, 21.893], [9.376, 1.563, 20.232], [4.112, 5.508, 22.088], [0.744, 4.226, 18.004], [0.513, 6.757, 18.237], [8.912, 3.31, 13.562], [3.047, 0.469, 13.756], [1.986, 2.421, 13.583], [7.721, 6.822, 18.144], [0.17, 3.239, 16.004], [5.894, 0.253, 17.414], [3.555, 9.614, 11.488], [8.083, 2.316, 11.877], [6.257, 5.468, 14.224], [4.206, 7.071, 18.086], [2.856, 7.363, 14.997], [6.527, 3.598, 10.163], [7.087, 0.142, 11.303], [9.354, 10.245, 14.813], [7.142, 3.743, 14.243], [5.322, 7.376, 11.609], [5.972, 5.143, 16.19], [1.452, 1.614, 15.345], [4.321, 5.749, 13.502], [5.72, 2.354, 13.652], [9.105, 4.555, 16.556], [3.944, 3.444, 16.29], [5.192, 3.719, 12.082], [5.935, 2.014, 15.806]]}, "structure_after_r2SCAN": {"cell_angstrom": [10.5, 10.5, 29.0], "elements": "O O O O Si O O Si Si Si O O Si O O O O Si Si O O O O O Si Si O Si O O O O O Si Si Si O Si Si Si Si O O O O O O Si O O O O O O O O O O Si Si Si O O Si O O Si O O O Si O O O Hf O O Hf O O O Hf O O Hf O Hf Hf O O O O Hf Hf Hf O O O Hf Hf O O O O O O O Hf Hf Hf Hf O O Hf Hf O O O O Hf O O Hf Hf O Hf O Hf O O O Hf O O O O O O Hf O O O O O Mg O Mg O Mg Sr O O Mg O Sr Sr Mg Sr O Sr O O O Mg O Sr O O", "tags": "010010111110011101101110100110101000000001110010011010100001000001101110212112121222212221121112211222222211111112221111121121121212121222221211111111111111111111111111", "positions_angstrom": [[6.782, 2.084, 7.33], [9.585, 8.625, 10.152], [2.41, 1.189, 8.127], [6.141, 0.869, 5.09], [2.219, 10.06, 10.661], [6.708, 7.78, 6.359], [1.152, 9.264, 14.666], [9.365, 2.347, 10.896], [0.101, 4.375, 9.388], [2.097, 0.017, 14.943], [3.694, 3.037, 13.803], [4.824, 8.987, 5.211], [7.979, 6.825, 6.777], [5.573, 0.452, 12.636], [4.951, 5.708, 9.888], [0.537, 5.176, 10.717], [10.348, 5.186, 8.012], [2.489, 2.282, 9.33], [8.233, 7.855, 9.69], [9.706, 1.882, 7.733], [1.166, 3.176, 9.167], [7.304, 6.539, 12.967], [9.8, 7.592, 12.486], [5.014, 4.557, 7.527], [4.255, 10.032, 12.88], [10.426, 5.354, 6.397], [1.465, 5.712, 5.945], [0.602, 4.373, 12.245], [2.106, 9.305, 9.229], [2.702, 5.34, 8.223], [9.194, 3.576, 9.812], [10.083, 3.88, 5.84], [0.153, 2.73, 11.83], [9.359, 0.531, 8.567], [7.016, 2.098, 5.717], [4.957, 0.007, 5.819], [5.346, 5.989, 5.269], [6.513, 0.741, 8.187], [1.21, 9.049, 7.851], [5.143, 7.518, 5.878], [9.977, 2.309, 6.186], [6.974, 8.697, 10.251], [8.833, 10.022, 12.333], [2.326, 4.265, 12.073], [9.336, 6.486, 5.901], [7.905, 10.429, 8.206], [2.37, 1.22, 10.594], [2.366, 6.455, 7.096], [0.948, 1.643, 5.851], [4.514, 8.665, 13.657], [6.271, 1.165, 9.709], [7.331, 5.355, 6.966], [8.27, 6.425, 10.555], [8.602, 1.874, 5.377], [3.765, 3.31, 9.363], [1.222, 7.476, 7.641], [6.362, 3.542, 5.317], [3.753, 7.246, 6.742], [2.174, 0.802, 6.531], [8.693, 6.405, 12.171], [5.979, 4.816, 6.247], [10.334, 9.829, 8.126], [5.356, 10.391, 7.416], [4.13, 4.898, 8.844], [1.809, 9.721, 6.503], [0.944, 9.668, 11.613], [3.851, 4.259, 12.715], [3.577, 0.885, 5.711], [9.553, 0.95, 10.106], [3.006, 10.192, 16.267], [9.923, 9.036, 11.677], [8.545, 7.534, 8.097], [7.437, 5.392, 21.821], [5.744, 6.619, 19.973], [2.185, 6.511, 22.118], [2.18, 6.951, 19.876], [9.201, 3.988, 19.561], [9.187, 1.26, 22.119], [8.992, 9.212, 19.59], [7.435, 7.918, 21.629], [7.768, 1.682, 17.789], [3.935, 3.928, 23.218], [3.927, 2.671, 21.635], [5.685, 7.884, 23.581], [2.185, 1.262, 22.119], [7.001, 4.135, 18.196], [5.687, 6.51, 22.113], [3.934, 9.177, 23.216], [2.188, 5.077, 23.648], [0.376, 1.514, 17.87], [2.101, 4.038, 19.718], [0.432, 7.918, 21.632], [7.418, 7.949, 19.515], [2.144, 0.347, 18.043], [5.702, 5.695, 17.828], [5.688, 5.076, 23.642], [0.433, 2.668, 21.637], [8.28, 9.802, 16.805], [3.795, 2.78, 19.54], [5.686, 1.26, 22.118], [9.186, 2.632, 23.59], [2.183, 7.884, 23.587], [5.685, 10.324, 23.644], [2.186, 10.326, 23.646], [3.935, 0.145, 21.826], [7.435, 2.668, 21.634], [5.669, 1.915, 19.936], [9.207, 5.359, 18.058], [7.53, 2.695, 19.491], [0.436, 2.866, 19.443], [4.121, 8.039, 19.509], [2.465, 5.329, 16.292], [0.56, 9.488, 18.184], [0.435, 9.173, 23.216], [7.436, 9.172, 23.215], [9.186, 10.323, 23.646], [4.212, 4.415, 18.428], [3.663, 1.726, 17.873], [5.852, 9.086, 19.073], [9.275, 0.167, 18.2], [9.201, 6.704, 19.98], [7.436, 0.143, 21.828], [2.148, 5.481, 18.173], [7.398, 3.143, 16.044], [9.185, 7.881, 23.584], [0.301, 7.98, 19.487], [0.656, 3.909, 13.883], [7.437, 3.926, 23.214], [8.978, 2.198, 15.149], [9.185, 5.075, 23.644], [9.452, 4.995, 12.547], [0.436, 3.925, 23.221], [2.098, 1.491, 19.946], [5.684, 2.636, 23.586], [3.049, 9.59, 19.191], [0.436, 0.142, 21.826], [0.438, 5.39, 21.828], [2.184, 2.635, 23.591], [9.188, 6.509, 22.114], [3.927, 7.92, 21.632], [9.194, 1.451, 19.982], [3.935, 5.394, 21.827], [0.544, 4.116, 17.761], [0.348, 6.655, 17.989], [8.818, 3.29, 13.457], [3.045, 0.404, 13.612], [1.907, 2.326, 13.382], [7.538, 6.739, 17.904], [0.09, 3.296, 15.795], [5.756, 0.114, 17.088], [3.598, 9.569, 11.402], [8.049, 2.28, 11.803], [6.18, 5.416, 14.081], [4.045, 7.008, 17.797], [2.87, 7.284, 14.932], [6.545, 3.604, 10.088], [7.107, 0.119, 11.262], [9.375, 10.262, 14.705], [7.05, 3.694, 14.093], [5.329, 7.368, 11.556], [5.782, 5.069, 15.993], [1.322, 1.456, 15.106], [4.26, 5.698, 13.372], [5.658, 2.311, 13.492], [8.926, 4.582, 16.291], [3.833, 3.35, 16.082], [5.153, 3.695, 11.953], [5.83, 1.952, 15.599]]}, "run_times": ["melt and quench of 2 cells with the learned potential PET-MAD, 64 runs (168 atoms): 3,238 to 5,884 s each on 4 vCPUs (AMD EPYC, Intel Xeon).", "r²SCAN relaxation, 128 runs (168 atoms): 125 to 979 s each on 16 vCPUs (AMD EPYC, Intel Xeon).", "HSE06 single point, 4 runs (168 atoms): 448 to 914 s each on 16 vCPUs (AMD EPYC, Intel Xeon)."]}